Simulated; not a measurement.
{"formula": "NiAu4Zn2", "space_group": "I4/mmm", "property": "band gap", "method": {"name": "HSE06, without phonons or spin–orbit coupling", "program": "dft", "known_error": "In our tests HSE06 closed several narrow gaps, of up to 0.3 eV, and an optical one of 0.75 eV. A zero can also be false where the real crystal has a lower symmetry."}, "structure": {"cell": {"a": 5.533, "c": 7.512}, "sites": [["Ni", "2a", 0, 0, 0], ["Au", "8f", 0.25, 0.25, 0.25], ["Zn", "4c", 0, 0.5, 0]], "relaxed_in": "r²SCAN", "starting_structure": "a calculated one from the Alexandria database"}, "values": {"band_gap_eV": 0.0, "band_gap_with_spin_orbit_eV": null}, "ground_state": {"method": "r²SCAN", "program": "dft", "energy_above_hull_meV_per_atom": 23, "band_gap_eV": 0.0, "band_gap_with_spin_orbit_eV": 0.0, "magnetic_order": "none"}, "notes_on_the_results": {"notes": ["HSE06 with spin–orbit coupling wasn't run, since so plain a metal would have no gap with it either."]}, "run_times": {"this_property": ["HSE06 single point with band energies (7 atoms, 5×5×5 k-mesh, bands at 8 k-points): 20 s on 16 vCPUs (AMD EPYC)."]}}